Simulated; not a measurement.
{"formula": "Ni5Ga3Sn2", "space_group": "Cmcm", "property": "plasma frequency and Fermi velocity", "method": {"name": "r²SCAN", "program": "The DFT code and BoltzTraP2 26.3.1", "known_error": "In our tests on 28 metals, its plasma frequencies missed the measured ones by 13% in the median and were mostly too high, most of all in the magnets Fe and FeSn, at 1.7 and 2.6 times the measured."}, "notes": ["BoltzTraP2 interpolated the bands from 918 irreducible k-points. The sums over the Fermi surface are at 300 K, without spin–orbit coupling. The plasma frequency is Drude's, unscreened. All electrons are taken to have one mean free path λ, which isn't calculated. Correlations that make electrons heavier are left out."], "values": {"plasma_frequency_eV": 4.5, "rms_fermi_velocity_1e5_m_per_s": 5.31, "resistivity_times_mean_free_path_1e-16_ohm_m2": 13.6, "lowest_plasma_frequency_eV": 3.72, "highest_plasma_frequency_eV": 5.76, "resistivity_times_mean_free_path_along_best_axis_1e-16_ohm_m2": 9.07, "resistivity_times_mean_free_path_along_worst_axis_1e-16_ohm_m2": 19.5}, "structure": {"cell": {"a": 4.077, "b": 12.188, "c": 11.346}, "sites": [["Ni", "4c", 0, 0.3377, 0.25], ["Ni", "8f", 0, 0.1585, 0.1224], ["Ni", "8f", 0, 0.4813, 0.6196], ["Ga", "4a", 0, 0, 0], ["Ga", "8f", 0, 0.3313, 0.0249], ["Sn", "4c", 0, 0.7064, 0.25], ["Sn", "4c", 0, 0.9662, 0.25]], "relaxed_in": "r²SCAN", "starting_structure": "a calculated one from the Materials Project"}, "ground_state": {"method": "r²SCAN", "program": "dft", "energy_above_hull_meV_per_atom": 25, "magnetic_order": "none"}, "notes_on_the_results": {"notes": ["The plasma frequency is 5.76 eV along a, 3.73 along b and 3.72 along c, with a root mean square of 4.50. On their own k-mesh, these sums have 0.39 states per eV and atom at the Fermi level.", "The resistivity times λ is 9.07 × 10⁻¹⁶ Ω m² along a, 16.8 along b and 19.5 along c, with a harmonic mean of 13.6."]}, "run_times": {"this_property": ["r²SCAN single point with band energies, 8 runs (20 atoms, 180 k-points): from 23 s (bands at 66 k-points) to 62 s (bands at 459 k-points) on 16 vCPUs (AMD EPYC), summing to 6.3 min.", "BoltzTraP2, band interpolation and Boltzmann transport, 4 runs (20 atoms, 12 bands): from 6 s (66 irreducible k-points) to 8 s (918 irreducible k-points) on 4 vCPUs (AMD EPYC), summing to 28 s.", "Together these used 1.7 vCPU-hours."]}}